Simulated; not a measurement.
{"formula": "Co2TaTe6", "space_group": "C2/m", "property": "orbital make-up of the electronic states", "method": {"name": "r²SCAN+rVV10, with Löwdin's projections of the states", "program": "our DFT code", "known_error": "In our tests on 61 crystals, our DFT code and VASP agreed within 0.05 eV on a centre and 1 point on a share nine times in ten, but another choice of orbitals often changes a share by 10 to 60% of itself, and typically moves a centre by 0.1 eV, or by 0.3 for an early metal's d and 0.7 for a metal's p."}, "notes": ["Our DFT code projects the states on free atoms' orbitals, made orthogonal by Löwdin's method, and our own script averages over energy, so counts and shares are approximate.", "A shell's centre is the mean energy of the middle 80% of its filled states, over all its element's atoms, and its marks are the means around their 10% and 90% points. Its count includes its share of the bonds, so a formally empty shell has one too.", "Energies are from the Fermi level, and states are counted down to −12 eV, or −17 for Ta 5d, Te 5s and Te 5p. A shell may have gaps between its marks, so its centre is a mean and needn't be a level. Weight in a distant band can pull a mark far out, and the centre too.", "Densities of states are of both spins, and are converged to about 5%, except beside narrow peaks and in dips. Those at the Fermi level are averaged over about 0.1 eV, so beside a steep edge they take in its tail.", "The rest of the states lies in shells that aren't named, such as most elements' outer s, or in no orbital, as between the atoms. Most metals' empty p shells aren't projected on, so their neighbours' counts and shares take in part of that weight.", "These states are calculated without spin–orbit coupling, which would split Ta 5d and Te 5p."], "structure": {"cell": {"a": 13.595, "b": 3.676, "c": 10.504, "beta": 120.15}, "sites": [["Co", "4i", 0.3445, 0, 0.6831], ["Ta", "2a", 0, 0, 0], ["Te", "4i", 0.0083, 0, 0.2676], ["Te", "4i", 0.3055, 0, 0.4183], ["Te", "4i", 0.3249, 0, 0.9128]], "relaxed_in": "r²SCAN+rVV10", "starting_structure": "a calculated one from the Open Quantum Materials Database"}, "values": {"filled_shells": {"Co 3d": {"electrons_per_atom": 8.0, "centre_eV": -1.94, "lower_mark_eV": -3.7, "upper_mark_eV": -0.9}, "Ta 5d": {"electrons_per_atom": 4.1, "centre_eV": -3.01, "lower_mark_eV": null, "upper_mark_eV": -0.8}, "Te 5s": {"electrons_per_atom": 1.9, "centre_eV": -11.64, "lower_mark_eV": -13.0, "upper_mark_eV": -7.5}, "Te 5p": {"electrons_per_atom": 4.2, "centre_eV": -3.4, "lower_mark_eV": -5.6, "upper_mark_eV": -1.1}}, "states_at_the_fermi_level_per_eV_per_atom": 0.22, "mean_states_per_eV_per_atom_in_ranges_from_the_fermi_level": {"−1.5 to 0 eV": 0.86, "−0.3 to 0 eV": 0.23, "0 to 0.3 eV": 0.22, "0 to 1.5 eV": 0.65}, "shares_at_the_fermi_level_percent": {"Te 5p": 62, "Co 3d": 27, "Ta 5d": 7, "Te 5s": 1, "the rest": 3}, "states_at_the_fermi_level_per_eV_per_atom_of_its_element": {"Co 3d": 0.26, "Ta 5d": 0.14, "Te 5s": 0.004, "Te 5p": 0.2}}, "ground_state": {"method": "r²SCAN+rVV10", "program": "our DFT code", "energy_above_hull_meV_per_atom": 44, "magnetic_order": "none"}, "notes_on_the_results": {"notes": ["Part of Ta 5d lies far down, among the s bands, which pull its lower mark down to −7.9 eV, so that isn't given as a value.", "Within 1.5 eV of the Fermi level the density of states, per eV and atom and averaged over about 0.1 eV, is highest (2.00) at −1.35 eV. It stays above half of that from −1.73 to −1.12 eV, which reaches beyond those 1.5 eV. Within 1.5 eV of the Fermi level it is lowest (0.17) at +0.35 eV."]}, "run_times": {"this_property": ["Our DFT code, r²SCAN+rVV10 single point with density of states (9 atoms, 10×10×10 k-mesh, 19×19×19 k-mesh for the density of states): 3.3 min on 16 vCPUs (AMD EPYC)."]}}